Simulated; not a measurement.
{"formula": "MnF2", "space_group": "P4_2/mnm", "property": "the elastic constants, and the bulk, shear and Young's moduli", "method": {"name": "small strains, starting from the crystal as relaxed in r²SCAN+U (U = 1.7 eV on Mn)", "program": "our DFT code", "run_in": "r²SCAN+U", "as_run": ["Our DFT code strained the relaxed crystal, in r²SCAN+U."], "in_general": "The cell is strained slightly along each independent direction, its atoms are relaxed, and the elastic constants are read from the stresses, in the ground state's own method and magnetic order. The moduli are Hill's means for a dense polycrystal at 0 K. They say how a perfect crystal gives at first, and nothing of when it yields or breaks. Our DFT code, VASP or ABINIT gives the forces and stresses, and our own scripts fit the constants to them. Outside our DFT code they also relax the atoms, and they correct VASP's stress for its cutoff."}, "notes": ["Our DFT code strained the relaxed crystal, in r²SCAN+U."], "caution": "Some of these results are doubtful; see the notes after them.", "structure": {"cell": {"a": 4.887, "c": 3.319}, "sites": [["Mn", "2a", 0, 0, 0], ["F", "4f", 0.3051, 0.3051, 0]], "relaxed_in": "r²SCAN+U (U = 1.7 eV on Mn)", "starting_structure": "a measured one from the Crystallography Open Database"}, "values": {"bulk_modulus_in_GPa": 94, "shear_modulus_in_GPa": 30, "Young's_modulus_in_GPa": 81}, "notes_on_the_results": {"notes": ["Elastic constants in GPa (atoms relaxed under strains of about 1%, x along a and y in the plane of a and b): C₁₁ = 106, C₁₂ = 86.2, C₁₃ = 76.2, C₃₃ = 168, C₄₄ = 29.0, C₆₆ = 72.3.", "A polycrystal, by Hill's mean: bulk modulus 93.9 GPa, shear modulus 29.7 GPa, Young's modulus 80.5 GPa, Poisson's ratio 0.36. The crystal is so anisotropic that the mean is only a rough guide, since Reuss's and Voigt's bounds put the shear modulus between 23.8 and 35.5 GPa."]}, "run_times": {"this_calculation": ["Our DFT code, r²SCAN+U relaxation in a fixed cell for the elastic constants, 2 runs (6 atoms, 216 k-points, spin-polarised, 3 steps): 20 to 58 s each on 16 vCPUs (Intel Xeon).", "Our DFT code, r²SCAN+U relaxation in a fixed cell for the elastic constants, 3 runs (6 atoms, 216 k-points, spin-polarised): from 21 s (3 steps) to 23 s (4 steps) on 4 vCPUs (Intel Xeon), summing to 65 s.", "Together these used 25 vCPU-minutes."]}}